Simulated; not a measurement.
{"formula": "CsRbTcO4", "space_group": "P2_1/m", "property": "electric field gradients and quadrupole couplings", "method": {"name": "r²SCAN", "program": "dft", "known_error": "In our tests on 74 crystals, none a known magnet or with a U, 83 quadrupole couplings lay typically 10% from the measured ones, but small ones can be far off, and in four salts with nearly degenerate d orbitals Fe's Mössbauer splittings were mostly 1.6 to 3 times too large."}, "notes": ["The gradients are for atoms at rest. Vzz is the tensor's principal value of largest size. A coupling is the size of eQVzz/h, for the isotope's tabulated quadrupole moment Q (Stone, IAEA, INDC(NDS)-0833, 2021). A site's number counts its element's sites in the structure's order.", "The gradients are those of the magnetic state, whose order, uneven filling of the orbitals or slight distortion can give a site a gradient or an asymmetry that the structure's symmetry forbids. Where it makes a site's atoms differ, the largest is given. An NQR line leaves out the hyperfine field of that order, which would split it.", "The remaining notes are on the crystal's structure and ground state.", "r²SCAN can choose the wrong magnetic order, or give one to a crystal that really has none."], "caution": "Some of these results are doubtful; see the notes after them.", "values": {"sites": {"Cs": {"Vzz_1e21_V_per_m2": -2.72, "asymmetry": 0.9, "isotope": "133Cs", "quadrupole_coupling_size_MHz": 0.226, "highest_NQR_line_MHz": 0.044}, "Rb": {"Vzz_1e21_V_per_m2": -4.5, "asymmetry": 0.26, "Vzz_axis": "towards a neighbouring O", "isotope": "87Rb", "quadrupole_coupling_size_MHz": 14.5, "highest_NQR_line_MHz": 7.35}, "Tc": {"Vzz_1e21_V_per_m2": 13.1, "asymmetry": 0.13, "isotope": "99Tc", "quadrupole_coupling_size_MHz": 40.7, "highest_NQR_line_MHz": 6.78}, "O1": {"Vzz_1e21_V_per_m2": -5.75, "asymmetry": 1.0, "isotope": "17O", "quadrupole_coupling_size_MHz": 3.56, "highest_NQR_line_MHz": 0.942}, "O2": {"Vzz_1e21_V_per_m2": -4.73, "asymmetry": 0.65, "isotope": "17O", "quadrupole_coupling_size_MHz": 2.93, "highest_NQR_line_MHz": 0.82}, "O3": {"Vzz_1e21_V_per_m2": -5.21, "asymmetry": 0.76, "isotope": "17O", "quadrupole_coupling_size_MHz": 3.23, "highest_NQR_line_MHz": 0.888}}}, "structure": {"cell": {"a": 5.878, "b": 6.316, "c": 8.353, "beta": 106.58}, "sites": [["Cs", "2e", 0.1492, 0.25, 0.1218], ["Rb", "2e", 0.7971, 0.25, 0.4876], ["Tc", "2e", 0.3962, 0.25, 0.7398], ["O", "2e", 0.318, 0.25, 0.516], ["O", "2e", 0.7082, 0.25, 0.8043], ["O", "4f", 0.2594, 0.0268, 0.7999]], "relaxed_in": "r²SCAN", "starting_structure": "a calculated one from the Alexandria database"}, "ground_state": {"method": "r²SCAN", "program": "dft", "energy_above_hull_meV_per_atom": 25, "magnetic_order": "antiferromagnetic", "kind_of_order_is_decided_in_this_method": false}, "notes_on_the_results": {"notes": ["Where the asymmetry is near 1, Vzz's sign and axis say little.", "The remaining notes are on the crystal's structure and ground state.", "The magnetic order is undecided, since the lowest states are too close to rank with confidence.", "The gap depends on the order: in r²SCAN and on the same k-points, another state, with a net moment of 1.0 μB per formula unit, has a gap that is 0.14 eV narrower.", "Without a U, the gap in r²SCAN of a compound with moments on an open d shell can be several times too narrow."]}, "run_times": {"this_property": ["r²SCAN single point with electric field gradients (28 atoms, 75 k-points, spin-polarised): 2.3 min on 16 vCPUs (Intel Xeon)."]}}